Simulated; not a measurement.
{"formula": "SrPdPt2Ge2", "space_group": "P-3m1", "property": "Bader charges", "method": {"name": "r²SCAN, with Bader's analysis of the density", "program": "our DFT code", "known_error": "In our tests on over 100 crystals, our DFT code's and VASP's mean charges of an element differed by 0.01 e in the median, and by about 0.3 e at most, in perchlorates, where our DFT code's match a calculation with all the electrons."}, "notes": ["A Bader charge is not an oxidation state: in a salt it's usually smaller, and in an alloy it also counts how the atoms share the space.", "Our own script averages the atoms' charges, and gives any maximum of the density on a bond between two like atoms of a non-metal or metalloid to those atoms.", "Electrons between the atoms, as in an electride, count as an atom's unless the density has a maximum there.", "The values leave out spin–orbit coupling."], "structure": {"cell": {"a": 4.303, "c": 7.23}, "sites": [["Sr", "1a", 0, 0, 0], ["Pd", "1b", 0, 0, 0.5], ["Pt", "2d", "1/3", "2/3", 0.3189], ["Ge", "2d", "1/3", "2/3", 0.6875]], "relaxed_in": "r²SCAN", "starting_structure": "a calculated one from the Alexandria database"}, "values": {"mean_charges_e": {"Sr": 1.45, "Pd": -0.09, "Pt": -1.01, "Ge": 0.33}, "mean_basin_volumes_Å3": {"Sr": 18.9, "Pd": 15.8, "Pt": 23.9, "Ge": 16.8}}, "ground_state": {"method": "r²SCAN", "program": "our DFT code", "energy_above_hull_meV_per_atom": 11, "magnetic_order": "none"}, "run_times": {"this_property": ["Our DFT code, r²SCAN single point with Bader charges (6 atoms, 972 k-points): 18 s on 4 vCPUs (AMD EPYC)."]}}